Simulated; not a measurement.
{"formula": "SrNiGa6", "space_group": "P4/mmm", "property": "orbital make-up of the electronic states", "method": {"name": "r²SCAN, with Löwdin's projections of the states", "program": "our DFT code", "known_error": "In our tests on 61 crystals, our DFT code and VASP agreed within 0.05 eV on a centre and 1 point on a share nine times in ten, but another choice of orbitals often changes a share by 10 to 60% of itself, and typically moves a centre by 0.1 eV, or by 0.3 for an early metal's d and 0.7 for a metal's p."}, "notes": ["Our DFT code projects the states on free atoms' orbitals, made orthogonal by Löwdin's method, and our own script averages over energy, so counts and shares are approximate.", "A shell's centre is the mean energy of the middle 80% of its filled states, over all its element's atoms, and its marks are the means around their 10% and 90% points. Its count includes its share of the bonds, so a formally empty shell has one too.", "Energies are from the Fermi level, and states are counted down to −12 eV, or −17 for Ga 4s and Ga 4p. A shell may have gaps between its marks, so its centre is a mean and needn't be a level. Weight in a distant band can pull a mark far out, and the centre too.", "Densities of states are of both spins, and are converged to about 5%, except beside narrow peaks and in dips. Those at the Fermi level are averaged over about 0.1 eV, so beside a steep edge they take in its tail.", "The rest of the states lies in shells that aren't named, such as most elements' outer s, or in no orbital, as between the atoms. Most metals' empty p shells aren't projected on, so their neighbours' counts and shares take in part of that weight.", "The empty d shell of Sr is projected on for the shares, and not for the counts.", "The d shell of Sr is wide enough to take in part of the neighbours' states, so its weight at the Fermi level can be too high."], "values": {"filled_shells": {"Ni 3d": {"electrons_per_atom": 8.9, "centre_eV": -2.05, "lower_mark_eV": -3.3, "upper_mark_eV": -1.2}, "Ga 4s": {"electrons_per_atom": 1.1, "centre_eV": -6.76, "lower_mark_eV": -10.0, "upper_mark_eV": -2.5}, "Ga 4p": {"electrons_per_atom": 2.2, "centre_eV": -3.56, "lower_mark_eV": -8.4, "upper_mark_eV": -0.8}}, "states_at_the_fermi_level_per_eV_per_atom": 0.25, "mean_states_per_eV_per_atom_in_ranges_from_the_fermi_level": {"−1.5 to 0 eV": 0.45, "−0.3 to 0 eV": 0.27, "0 to 0.3 eV": 0.27, "0 to 1.5 eV": 0.24}, "shares_at_the_fermi_level_percent": {"Ga 4p": 61, "Sr 4d": 12, "Ni 3d": 12, "Ga 4s": 11, "the rest": 4}, "states_at_the_fermi_level_per_eV_per_atom_of_its_element": {"Sr 4d": 0.24, "Ni 3d": 0.24, "Ga 4s": 0.036, "Ga 4p": 0.2}}, "structure": {"cell": {"a": 4.271, "c": 8.014}, "sites": [["Sr", "1a", 0, 0, 0], ["Ni", "1b", 0, 0, 0.5], ["Ga", "2h", 0.5, 0.5, 0.1546], ["Ga", "4i", 0, 0.5, 0.3392]], "relaxed_in": "r²SCAN", "starting_structure": "a calculated one from the Open Quantum Materials Database"}, "ground_state": {"method": "r²SCAN", "program": "our DFT code", "energy_above_hull_meV_per_atom": 21, "magnetic_order": "none"}, "notes_on_the_results": {"notes": ["Within 1.5 eV of the Fermi level the density of states, per eV and atom and averaged over about 0.1 eV, is highest (0.98) at the lower end of that range. Within 1.5 eV of the Fermi level it is lowest (0.18) at +1.10 eV."]}, "run_times": {"this_property": ["Our DFT code, r²SCAN single point with density of states, 2 runs (8 atoms, 320 k-points, 1,800-point k-mesh for the density of states): 40 to 49 s each on 4 vCPUs (AMD EPYC).", "Of these, the runs added for the analysis of the shells (methods run: r²SCAN) used 2.7 vCPU-minutes.", "Of these, the runs added for the analysis of the Fermi level (methods run: r²SCAN) used 3.3 vCPU-minutes.", "A calculation may also rest on runs that weren't added for it."]}}